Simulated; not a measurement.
{"formula": "Li2Mo2O5(SeO3)2", "space_group": "Pmn2_1", "property": "a calculation that gave no result", "of": "relaxed structure and ground state", "method": {"name": "vdW-DF3-opt2", "program": "VASP 6.6.1", "in_general": "The crystal is relaxed with density functional theory in VASP, a plane-wave PAW code, using vdW-DF3-opt2, a nonlocal van der Waals functional, with spin. DFT starts from a learned potential's guess (PET-MAD or PET-OMat) where that lies near the starting structure, and from the starting structure too where the guess goes far. A few collinear magnetic orders are tried wherever a moment survives, and the relaxation keeps the starting symmetry unless such an order lowers it. All this is at 0 K, for perfectly ordered crystals, without zero-point energy, spin–orbit coupling or a Hubbard U. VASP gives the energies, forces and stresses, and our own optimiser moves the atoms and the cell, with the stress corrected for the finite cutoff."}, "notes": ["Its times may leave out other runs that it had begun."], "structure": {"relaxed_in": null, "starting_structure": "a measured one from the Crystallography Open Database", "before_relaxation": {"space_group": "Pmn2_1", "cell": {"a": 8.269, "b": 16.655, "c": 19.232}, "sites": [["Li", "2a", 0, 0.0016, 0], ["Li", "2a", 0, 0.0117, 0.4862], ["Li", "2a", 0, 0.4912, 0.2506], ["Li", "2a", 0, 0.4953, 0.7346], ["Li", "4b", 0.216, 0.3392, 0.4954], ["Li", "4b", 0.223, 0.1666, 0.2443], ["Li", "4b", 0.234, 0.6741, 0.4864], ["Li", "4b", 0.235, 0.838, 0.2448], ["Mo", "4b", 0.2011, 0.8625, 0.5733], ["Mo", "4b", 0.2022, 0.8428, 0.0637], ["Mo", "4b", 0.2037, 0.0024, 0.8477], ["Mo", "4b", 0.2042, 0.6478, 0.8172], ["Mo", "4b", 0.2061, 0.4896, 0.0961], ["Mo", "4b", 0.2066, 0.3508, 0.8149], ["Se", "2a", 0, 0.0107, 0.2245], ["Se", "2a", 0, 0.1726, 0.8814], ["Se", "2a", 0, 0.2366, 0.3904], ["Se", "2a", 0, 0.2642, 0.6385], ["Se", "2a", 0, 0.2661, 0.1167], ["Se", "2a", 0, 0.4655, 0.9284], ["Se", "2a", 0, 0.5183, 0.4701], ["Se", "2a", 0, 0.6584, 0.1257], ["Se", "2a", 0, 0.7058, 0.6767], ["Se", "2a", 0, 0.7807, 0.3693], ["Se", "2a", 0, 0.7983, 0.9206], ["Se", "2a", 0, 0.9834, 0.6806], ["O", "2a", 0, 0.0039, 0.7673], ["O", "2a", 0, 0.0078, 0.8986], ["O", "2a", 0, 0.1024, 0.2551], ["O", "2a", 0, 0.1826, 0.6853], ["O", "2a", 0, 0.2693, 0.8493], ["O", "2a", 0, 0.274, 0.0322], ["O", "2a", 0, 0.3126, 0.4442], ["O", "2a", 0, 0.4021, 0.7925], ["O", "2a", 0, 0.4801, 0.0161], ["O", "2a", 0, 0.4916, 0.1455], ["O", "2a", 0, 0.5989, 0.7867], ["O", "2a", 0, 0.613, 0.4939], ["O", "2a", 0, 0.7242, 0.8604], ["O", "2a", 0, 0.7544, 0.0942], ["O", "2a", 0, 0.7878, 0.6239], ["O", "2a", 0, 0.8003, 0.2857], ["O", "2a", 0, 0.8915, 0.0326], ["O", "2a", 0, 0.9177, 0.5523], ["O", "4b", 0.1546, 0.1971, 0.1355], ["O", "4b", 0.1548, 0.2505, 0.578], ["O", "4b", 0.1555, 0.2572, 0.3317], ["O", "4b", 0.1561, 0.7279, 0.7305], ["O", "4b", 0.1567, 0.4736, 0.5182], ["O", "4b", 0.1572, 0.616, 0.0809], ["O", "4b", 0.157, 0.9625, 0.2691], ["O", "4b", 0.159, 0.4019, 0.92], ["O", "4b", 0.1586, 0.7119, 0.3798], ["O", "4b", 0.1604, 0.1331, 0.8372], ["O", "4b", 0.1613, 0.92, 0.6756], ["O", "4b", 0.162, 0.7701, 0.9706], ["O", "4b", 0.1678, 0.9822, 0.4151], ["O", "4b", 0.1704, 0.0925, 0.5247], ["O", "4b", 0.1696, 0.4099, 0.2693], ["O", "4b", 0.1714, 0.065, 0.0435], ["O", "4b", 0.1712, 0.5716, 0.2944], ["O", "4b", 0.172, 0.4907, 0.6656], ["O", "4b", 0.1996, 0.873, 0.1486], ["O", "4b", 0.2009, 0.7931, 0.5076], ["O", "4b", 0.217, 0.902, 0.8334], ["O", "4b", 0.2223, 0.6094, 0.8992], ["O", "4b", 0.2358, 0.2891, 0.7452], ["O", "4b", 0.2369, 0.3889, 0.0828]]}}, "notes_on_the_results": {"notes": ["It was stopped before it finished."]}, "run_times": {"this_calculation": ["The learned potential PET-MAD, first guess at the structure, which DFT may not use (204 atoms): 54 s on 4 vCPUs (Intel Xeon).", "VASP, vdW-DF3-opt2 single point, 2 runs (204 atoms): 2.4 h (4 k-points, spin-polarised, light settings) and 6.7 h (8 k-points) on 32 vCPUs (AMD EPYC).", "The learned potential PET-OMat, finite-difference Hessian to precondition DFT's relaxation (204 atoms): 3.0 min on 4 vCPUs (AMD EPYC).", "VASP, vdW-DF3-opt2 relaxation (204 atoms, 4 k-points, 5 steps): 9.1 h on 32 vCPUs (Intel Xeon).", "VASP, vdW-DF3-opt2 single point, unfinished (204 atoms, 8 k-points): 3.8 h on 32 vCPUs (AMD EPYC).", "VASP, check of an input that wasn't run, unfinished, 2 runs: 2 s each on 32 vCPUs (AMD EPYC).", "VASP, vdW-DF3-opt2 single point with band energies, unfinished, 3 runs (204 atoms): from 7.7 h to 10 h (both of those: 8 k-points) on 32 vCPUs (AMD EPYC), summing to 26 h.", "Together these used 1551 vCPU-hours."]}}